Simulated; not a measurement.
{"formula": "Y(BH4)3", "space_group": "Fm-3c", "property": "self-trapping of a carrier as a small polaron", "of": {"carrier": "electron"}, "method": {"name": "r²SCAN supercell at one k-point, searched from several distortions in PBEsol, with the carrier's self-interaction avoided by taking its energy from an orbital of the distorted, neutral cell and its forces from a run with a twentieth of it", "program": "VASP 6.6.1, with our DFT code for the permittivities", "known_error": "In 34 cases in oxides and halides, of which only three were free holes, it agreed with measurement on whether a carrier traps itself."}, "notes": ["A starting distortion around a single atom was calculated for Y and B, and for no other element.", "The remaining notes are on the crystal's structure and ground state.", "The gap in r²SCAN is typically 20 to 30% too narrow, by our tests."], "structure": {"cell": {"a": 10.993}, "sites": [["Y", "8b", 0, 0, 0], ["B", "24c", 0.25, 0, 0], ["H", "96i", 0, 0.0927, 0.1886]], "relaxed_in": "r²SCAN", "starting_structure": "a calculated one from the Open Quantum Materials Database"}, "values": {"trapping_energy_eV": 0.0}, "ground_state": {"method": "r²SCAN", "program": "our DFT code", "energy_above_hull_meV_per_atom": 0, "magnetic_order": "none"}, "notes_on_the_results": {"notes": ["The supercell has 128 atoms, and its images lie 11.0 Å apart. In that cell, at one mean-value k-point, away from Γ, VASP relaxed two starting distortions with PBEsol, in which none bound the electron, and then the likeliest of them with r²SCAN. In r²SCAN, at that k-point, the undistorted cell's lowest empty orbital is 76% on Y, 17% on B and 6% on H, counting only what lies within spheres about the atoms, which would miss much of it if it is s-like.", "No self-trapped electron was found. From the likeliest starting structure it spread too far to count as localised in both functionals, even when the forces that it exerts on the atoms were artificially increased. So the trapping energy is given as 0. A large polaron, wider than the cell, isn't ruled out."]}, "run_times": {"this_property": ["Our DFT code, r²SCAN single point (32 atoms, 3×3×3 k-mesh): 4 s on 4 vCPUs (AMD EPYC).", "Our DFT code, r²SCAN DFPT Γ-point phonons, permittivity and Born charges with their ground state (32 atoms, 3×3×3 k-mesh, further k-points of its own for the field's response): 15 s on 16 vCPUs (AMD EPYC)."]}}